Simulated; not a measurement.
{"formula": "Mg2SeS", "space_group": "I-42d", "property": "electric field gradients and quadrupole couplings", "method": {"name": "r²SCAN", "program": "dft", "known_error": "In our tests on 74 crystals, 83 quadrupole couplings of various elements lay typically 10% from the measured ones, and within 25% four times in five, though small ones can be far off."}, "notes": ["The gradients are for atoms at rest. Vzz is the tensor's principal value of largest size. A coupling is the size of eQVzz/h, for the isotope's tabulated quadrupole moment Q (Stone, IAEA, INDC(NDS)-0833, 2021).", "The remaining notes are on the crystal's structure and ground state.", "The gap in r²SCAN is typically 20 to 30% too narrow, by our tests."], "caution": "Some of these results are doubtful; see the notes after them.", "structure": {"cell": {"a": 5.806, "c": 11.587}, "sites": [["Mg", "8d", 0.266, 0.25, 0.125], ["Se", "4a", 0, 0, 0], ["S", "4b", 0, 0, 0.5]], "relaxed_in": "r²SCAN", "starting_structure": "a calculated one from the Alexandria database"}, "values": {"sites": {"Mg": {"Vzz_1e21_V_per_m2": -0.3, "asymmetry": 0.89, "Vzz_axis": "at 34° to its shortest bond (to S)", "isotope": "25Mg", "quadrupole_coupling_size_MHz": 1.45, "highest_NQR_line_MHz": 0.391}, "Se": {"Vzz_1e21_V_per_m2": -1.19, "asymmetry": 0.0}, "S": {"Vzz_1e21_V_per_m2": 0.49, "asymmetry": 0.0, "isotope": "33S", "quadrupole_coupling_size_MHz": 0.819, "highest_NQR_line_MHz": 0.409}}}, "ground_state": {"method": "r²SCAN", "program": "dft", "energy_above_hull_meV_per_atom": 22, "magnetic_order": "none"}, "notes_on_the_results": {"notes": ["Where the asymmetry is near 1, Vzz's sign and axis say little."]}, "run_times": {"this_property": ["r²SCAN single point with electric field gradients (8 atoms, 200 k-points): 8 s on 4 vCPUs (AMD EPYC)."]}}